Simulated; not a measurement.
{"material": "Im-3m Ta(100) on Fm-3m ScS(100)", "family": "joints between two conductors", "design": {"substrate": "ScS", "film": "Ta", "fit": 1}, "method": "One abrupt interface between two stoichiometric slabs in vacuum, at 0 K, with the film strained to the substrate. Indices are on the axes of each space group's standard setting. Each crystal was relaxed beforehand in r²SCAN+rVV10 in VASP. The learned potential PET-MAD ranked its faces and endings, and with D3 chose the arrangement, and but for magnetic metals and some other magnets set the film's thinning and inner displacements and each slab's far face, which DFT holds as they are. r²SCAN+rVV10 in our DFT code (PAW, 480 eV, dipole correction) relaxed up to 6 Å on each side of the interface, and the same atoms of each slab alone, for up to three pairs of endings. The values are those of the pair with the highest work of separation less the cost of its two cuts, which is the potential's less what the bare slabs gain in DFT.", "check_against_measurements": {"summary": "The works were compared with published values for 30 pairs. The 6 pairs of solid elements, whose values rest on estimated surface energies, were 0.27 J/m² off (root mean square), but the 24 of a metal on a carbide, nitride or boride, mostly measured as liquid drops and then raised by 28% (the median by which the solid metals' calculated surface energies exceed their liquids' measured surface tensions), were 1.3 J/m² too high on average, and their differences hardly beat predicting none (1.15 against 1.26 J/m²). The work functions of 41 faces, nearly all of elements, were 0.31 eV off, and 0.11 eV too low on average. Works between other compounds, and the distance, are unchecked. About a fifth of the library was added after this comparison: most of its magnets, ordered alloys and semimetals, every crystal of over 24 atoms, and those with Pr, Nd or a noble gas.", "properties": {"work of separation": {"bar": "missed, with an error in a change of 1.18 J/m², against a bar of 0.45 and 1.44 for predicting no change", "least_change_taken_as_resolved": "1.45 J/m²"}, "contact potential": {"bar": "missed, with an error in a change of 0.41 eV, against a bar of 0.30 and 0.82 for predicting no change", "least_change_taken_as_resolved": "0.45 eV"}}}, "warnings": ["Nothing tests how far the two crystals would react in time, or whether this interface could be grown. Other faces, endings or oxygen contents can give very different values."], "substrate": {"formula": "ScS", "space_group": "Fm-3m", "lattice_lengths_A": [5.205, 5.205, 5.205], "face": "(100)", "cells_in_the_ending": 1, "outer_planes_before_relaxing": "ScS, ScS at 2.6 Å", "on_the_relaxed_bare_face": "each element's outermost atom lies at a depth of 0.0 Å for S and 0.3 Å for Sc", "bare_work_function_eV": 2.81}, "film": {"formula": "Ta", "space_group": "Im-3m", "lattice_lengths_A": [3.294, 3.294, 3.294], "face": "(100)", "cells_in_the_ending": 1, "outer_planes_before_relaxing": "Ta, Ta at 1.6 Å", "note": "The lattice lengths are the unstrained crystal's, and the bare levels the strained film's.", "bare_work_function_eV": 3.93}, "fit": "5 cells of Ta(100) on 4 of ScS(100), with [012] along [011], in 54.2 Å² and 75 atoms; the film is strained by −0.1% and −0.1% in the plane and +0.2% along its normal", "values": {"work_of_separation_J_per_m2": 2.04, "shortest_distance_across_A": 2.49, "contact_potential_eV": 1.12}, "standard_errors": {}, "definitions": {"work_of_separation_J_per_m2": "The energy to part the interface into two relaxed slabs, with the film still strained.", "shortest_distance_across_A": "The shortest distance between an atom of the substrate and one of the film.", "contact_potential_eV": "The film's work function less the substrate's, on the bare faces that join."}, "search": ["the learned potential PET-MAD, with D3's dispersion, relaxed 32 placings, and has a work of separation of 2.34 J/m² for this one", "ScS ends, before relaxing and in one cell of its face, in ScS, ScS at 2.6 Å"], "other_endings": [], "bonding": "shortest distance across 2.49 Å (Ta–S, the film's atom first); contacts within 1.17 times their covalent radii and 0.7 Å of both atoms' shortest: Ta–S 18.5 per nm² at 2.49–3.02 Å, Ta–Sc 7.4 per nm² at 2.86 Å", "structure": {"cell_A": [[7.361, 0.0, 0.0], [0.0, 7.361, 0.0], [0.0, 0.0, 35.84]], "symbols": "Sc S Sc S Sc S Sc S Sc S Sc S Sc S Sc S Sc S Sc S Sc S Sc S Sc S Sc S Sc S Sc S Sc S Sc S Sc S Sc S Ta Ta Ta Ta Ta Ta Ta Ta Ta Ta Ta Ta Ta Ta Ta Ta Ta Ta Ta Ta Ta Ta Ta Ta Ta Ta Ta Ta Ta Ta Ta Ta Ta Ta Ta", "substrate_atoms": 40, "positions_from_the_learned_potential_A": [[7.36, 7.36, 7.0], [1.84, 1.84, 6.69], [1.84, 1.84, 9.38], [7.36, 7.36, 9.46], [0.0, 0.0, 12.0], [1.84, 1.84, 12.0], [1.85, 1.84, 14.66], [0.01, 7.36, 14.57], [0.05, 0.12, 17.1], [1.84, 1.85, 17.34], [7.36, 3.68, 7.0], [1.84, 5.52, 6.69], [1.84, 5.52, 9.38], [7.36, 3.68, 9.46], [-0.0, 3.68, 12.0], [1.84, 5.52, 12.0], [1.84, 5.52, 14.6], [0.01, 3.69, 14.57], [7.25, 3.73, 17.1], [1.84, 5.53, 18.14], [3.68, 7.36, 7.0], [5.52, 1.84, 6.69], [5.52, 1.84, 9.38], [3.68, 7.36, 9.46], [3.68, -0.0, 12.0], [5.52, 1.84, 12.0], [5.52, 1.84, 14.56], [3.68, 7.35, 14.57], [3.8, 7.32, 17.1], [5.53, 1.84, 17.06], [3.68, 3.68, 7.0], [5.52, 5.52, 6.69], [5.52, 5.52, 9.38], [3.68, 3.68, 9.46], [3.68, 3.68, 12.0], [5.52, 5.52, 12.0], [5.52, 5.52, 14.66], [3.67, 3.69, 14.57], [3.64, 3.57, 17.1], [5.52, 5.52, 17.34], [1.11, 3.32, 29.15], [0.38, 1.11, 27.71], [1.12, 3.32, 26.04], [0.38, 1.11, 24.36], [1.14, 3.31, 22.73], [0.33, 1.05, 21.04], [1.29, 3.28, 19.48], [2.58, 0.38, 29.15], [1.85, 5.53, 27.71], [2.59, 0.38, 26.04], [1.85, 5.53, 24.36], [2.56, 0.39, 22.73], [1.85, 5.53, 21.13], [2.39, 0.41, 19.48], [5.53, 1.85, 29.15], [4.79, 7.0, 27.71], [5.53, 1.85, 26.04], [4.8, 7.0, 24.36], [5.53, 1.85, 22.71], [4.73, 7.05, 21.03], [5.53, 1.85, 19.5], [7.0, 6.27, 29.15], [6.26, 4.06, 27.71], [7.0, 6.26, 26.04], [6.27, 4.06, 24.36], [6.99, 6.24, 22.73], [6.33, 4.01, 21.04], [6.96, 6.08, 19.48], [4.05, 4.79, 29.15], [3.32, 2.58, 27.71], [4.06, 4.79, 26.04], [3.32, 2.58, 24.36], [4.07, 4.82, 22.72], [3.37, 2.65, 21.03], [4.09, 4.98, 19.48]], "relaxed_positions_A": [[7.36, 7.36, 7.0], [1.84, 1.84, 6.69], [1.84, 1.84, 9.38], [7.36, 7.36, 9.46], [0.0, 0.0, 12.0], [1.84, 1.84, 12.0], [1.84, 1.84, 14.66], [0.01, 7.36, 14.56], [0.05, 0.12, 17.08], [1.84, 1.84, 17.35], [7.36, 3.68, 7.0], [1.84, 5.52, 6.69], [1.84, 5.52, 9.38], [7.36, 3.68, 9.46], [0.0, 3.68, 12.0], [1.84, 5.52, 12.0], [1.84, 5.52, 14.54], [0.01, 3.69, 14.56], [7.25, 3.73, 17.08], [1.84, 5.52, 18.16], [3.68, 7.36, 7.0], [5.52, 1.84, 6.69], [5.52, 1.84, 9.38], [3.68, 7.36, 9.46], [3.68, 0.0, 12.0], [5.52, 1.84, 12.0], [5.52, 1.84, 14.55], [3.67, 7.36, 14.56], [3.8, 7.32, 17.08], [5.52, 1.84, 17.08], [3.68, 3.68, 7.0], [5.52, 5.52, 6.69], [5.52, 5.52, 9.38], [3.68, 3.68, 9.46], [3.68, 3.68, 12.0], [5.52, 5.52, 12.0], [5.52, 5.52, 14.66], [3.68, 3.69, 14.56], [3.64, 3.57, 17.08], [5.52, 5.52, 17.35], [1.11, 3.32, 29.2], [0.37, 1.11, 27.76], [1.11, 3.32, 26.09], [0.38, 1.11, 24.41], [1.14, 3.31, 22.74], [0.33, 1.05, 21.09], [1.33, 3.27, 19.5], [2.58, 0.37, 29.2], [1.85, 5.53, 27.76], [2.58, 0.37, 26.09], [1.85, 5.53, 24.41], [2.55, 0.38, 22.74], [1.84, 5.53, 21.19], [2.35, 0.42, 19.5], [5.52, 1.85, 29.2], [4.79, 7.0, 27.76], [5.53, 1.85, 26.09], [4.79, 7.0, 24.41], [5.53, 1.85, 22.68], [4.73, 7.04, 21.09], [5.53, 1.84, 19.57], [7.0, 6.26, 29.2], [6.26, 4.05, 27.76], [7.0, 6.26, 26.09], [6.27, 4.05, 24.41], [6.99, 6.23, 22.74], [6.32, 4.01, 21.09], [6.95, 6.03, 19.5], [4.05, 4.79, 29.2], [3.32, 2.58, 27.76], [4.06, 4.79, 26.09], [3.32, 2.58, 24.41], [4.07, 4.82, 22.74], [3.36, 2.64, 21.09], [4.09, 5.02, 19.5]], "largest_force_eV_per_A": 0.031}, "run_times": ["structure search with the learned potential PET-MAD and D3 (75 atoms): 93 s on 16 vCPUs (AMD EPYC).", "r²SCAN+rVV10 relaxation of a slab in our DFT code, 3 runs (35 to 75 atoms): 21 to 66 s each on 16 vCPUs (AMD EPYC).", "r²SCAN+rVV10 single point of a slab in our DFT code, 3 runs (35 to 75 atoms): 11 to 85 s each on 16 vCPUs (AMD EPYC, Intel Xeon)."]}